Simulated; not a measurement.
{"formula": "Ca2NiTeO6", "space_group": "P2_1/c", "property": "magnetic ordering temperature, exchange couplings and magnons", "method": {"name": "r²SCAN+U (U = 2.4 eV on Ni) fit to collinear orders' energies, with a classical Monte Carlo", "program": "The DFT code and UppASD 6.0.2", "known_error": "On oxides and fluorides with a U it was mostly too low, and came within a quarter of the measured ordering temperature for 7 of 9 in our first test but only 1 of 11 in a second, where it gave 0.1 to 2 times the measured one, and it was far too high for a ferromagnetic iodide."}, "notes": ["The couplings are from the energies of collinear orders, with the relaxed crystal held. 18 runs were made, in cells of up to 40 atoms. The k-meshes have 18 to 36 points.", "The Curie–Weiss temperature is much rougher than an ordering temperature, and can have the wrong sign where couplings compete.", "A coupling's neighbours are the number of such pairs that an atom of its first site has, on average.", "With the same couplings, quantum spins S would have mean-field and Curie–Weiss temperatures (S + 1)/S times as large as these classical ones.", "With a U the couplings and magnons may still be too strong. Classical spins order too low, which can hide that in the temperature.", "The values leave out spin–orbit coupling.", "The remaining notes are on the crystal's structure and ground state.", "In our tests on oxides of divalent Mn or Ni, the gap in r²SCAN with a U was mostly too narrow, by up to 1.8 eV.", "r²SCAN+U can choose the wrong magnetic order, or give one to a crystal that really has none."], "caution": "Some of these results are doubtful; see the notes after them.", "values": {"neel_temperature_K": 6.3, "mean_field_temperature_K": 13, "curie_weiss_temperature_K": -28, "model_keeps_the_order": true, "magnon_bandwidth_meV": 5.7, "fastest_magnon_speed_km_per_s": 3.4, "mean_spins_with_what_they_induce_μB": {"Ni": 2.0}, "chief_couplings": [{"pair": "Ni–Ni", "distance_Å": 5.42, "neighbours": 2, "spins": "opposed", "J_meV": -0.41}, {"pair": "Ni–Ni", "distance_Å": 5.46, "neighbours": 4, "spins": "half opposed", "J_meV": -0.52}, {"pair": "Ni–Ni", "distance_Å": 5.49, "neighbours": 4, "spins": "half opposed", "J_meV": -0.74}, {"pair": "Ni–Ni", "distance_Å": 5.57, "neighbours": 2, "spins": "opposed", "J_meV": -0.98}, {"pair": "Ni–Ni", "distance_Å": 7.7, "neighbours": 2, "spins": "parallel", "J_meV": 0.09}, {"pair": "Ni–Ni", "distance_Å": 7.77, "neighbours": 2, "spins": "parallel", "J_meV": 0.17}]}, "structure": {"cell": {"a": 5.419, "b": 5.567, "c": 9.386, "beta": 124.83}, "sites": [["Ca", "4e", 0.2349, 0.0532, 0.7483], ["Ni", "2a", 0, 0, 0], ["Te", "2d", 0.5, 0, 0.5], ["O", "4e", 0.1667, 0.1936, 0.4546], ["O", "4e", 0.2595, 0.7154, 0.4491], ["O", "4e", 0.353, 0.0306, 0.2595]], "relaxed_in": "r²SCAN+U (U = 2.4 eV on Ni)", "starting_structure": "a calculated one from the Alexandria database"}, "ground_state": {"method": "r²SCAN+U", "program": "dft", "energy_above_hull_meV_per_atom": 0, "magnetic_order": "antiferromagnetic"}, "notes_on_the_results": {"notes": ["They are fitted to E = −Σ J e·e over pairs of unit vectors, so a positive J favours parallel spins. There are 7 couplings, out to 9.4 Å, which take in those of longer bonds. Of the couplings, 1 is too small to tell from none, and taken as none. The fit has no separate term for one bond within that reach. The fit misses the energies by 0.00 meV per spin, where those energies span 5.3 meV per spin.", "All of one atom's couplings add up to: Ni +3.31 meV. In such a sum each counts as positive where it favours this order. In the model, parallel spins lie 5.3 meV per spin above this order, with the structure held.", "In the model this order is stable against every small turn, so no spiral, canting or other order lies lower.", "Couplings that oppose this order cancel 43% of those that favour it. The Monte Carlo's figure is sensitive to errors in that share.", "The magnons are from linear spin-wave theory without anisotropy. The lowest branch's long waves travel at up to 0.53 km/s. Another branch, with little or no gap, reaches 3.4 km/s, by the same theory in our own scripts. The second is taken as the magnons' speed."]}, "run_times": {"this_property": ["r²SCAN+U single point, 17 runs (spin-polarised): from 12 s (20 atoms, 36 k-points) to 52 s (40 atoms, 24 k-points) on 16 vCPUs, summing to 5.7 min.", "r²SCAN+U single point (20 atoms, 36 k-points, spin-polarised): 19 s on 4 vCPUs (AMD EPYC).", "UppASD, classical Heisenberg Monte Carlo temperature scan with the model's ground state and spin waves (4 spins and 32 couplings per cell, supercells of some thousands of spins): 34 s on 16 vCPUs (AMD EPYC).", "Together these used 1.7 vCPU-hours."]}}